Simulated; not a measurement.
{"formula": "RhAsP", "space_group": "P2_1/c", "property": "Seebeck coefficient against doping and temperature", "of": {"carriers": "electrons"}, "method": {"name": "Boltzmann equation at a constant relaxation time, on r²SCAN's bands with spin–orbit coupling", "program": "The DFT code and BoltzTraP2 26.3.1", "known_error": "In our tests on 18 doped crystals with gaps under 1 eV in r²SCAN, it missed 76 measured coefficients by 24 μV/K in the median, and nine in ten by under 100."}, "notes": ["BoltzTraP2 interpolated the bands from 685 k-points that symmetry leaves distinct, and misses further points near the edges by about 2 meV.", "The undoped values hang on the gap, and the coefficient above all on the assumption that electrons and holes have the same relaxation time. At 300 K they hold only for a perfect crystal, since a real one's defects can outnumber so few carriers. At 300 K the coefficient can be tens of μV/K off, since the sums count no state over 18 kT from the Fermi level.", "Each mass is that of one parabolic band with as many electrons and the same conductivity or Seebeck coefficient. Those are of the electrons alone, and count the undoped crystal's own among them.", "The values without an axis are for grains of all orientations side by side. In so low a symmetry the axes are the conductivity's principal ones, which are found anew at each doping and temperature.", "While one sign of carrier conducts, the coefficient depends on how the relaxation time changes with energy, and not on its length. The second set of values has scattering in proportion to the density of states, which in doped crystals missed measurements by more, nearly always falling short, and sometimes had the wrong sign.", "Doping only moves the Fermi level in the static crystal's bands, which is crude at 10²¹ per cm³. Phonon drag and polarons are left out, and whether the crystal can be so doped or so heated isn't calculated."], "caution": "Some of these results are doubtful; see the notes after them.", "values": {"net_doping_per_cm3": [1e+18, 1e+19, 1e+20, 1e+21], "seebeck_coefficient_microvolt_per_K": {"300 K": [-716, -518, -323, -144], "600 K": [-90, -577, -400, -204], "900 K": [212, 7, -402, -231]}, "seebeck_coefficient_with_scattering_by_density_of_states_microvolt_per_K": {"300 K": [-640, -443, -255, -114], "600 K": [499, -356, -364, -186], "900 K": [351, 341, -224, -223]}, "seebeck_coefficient_by_axis_microvolt_per_K": {"best conducting": {"300 K": [-709, -511, -317, -138], "600 K": [12, -584, -394, -199], "900 K": [266, 86, -413, -226]}, "second": {"300 K": [-725, -527, -331, -150], "600 K": [-385, -574, -404, -208], "900 K": [282, 116, -394, -231]}, "third": {"300 K": [-717, -519, -324, -145], "600 K": [82, -570, -404, -209], "900 K": [18, -211, -395, -237]}}, "conductivity_over_relaxation_time_1e18_per_ohm_m_s": {"300 K": [0.017, 0.17, 1.7, 18], "600 K": [0.044, 0.19, 1.8, 19], "900 K": [0.69, 0.6, 1.9, 19]}, "conductivity_over_relaxation_time_by_axis_1e18_per_ohm_m_s": {"best conducting": {"300 K": [0.024, 0.24, 2.4, 25], "600 K": [0.05, 0.25, 2.5, 25], "900 K": [0.85, 0.69, 2.5, 24]}, "second": {"300 K": [0.015, 0.15, 1.5, 17], "600 K": [0.041, 0.18, 1.7, 18], "900 K": [0.72, 0.57, 1.8, 18]}, "third": {"300 K": [0.012, 0.12, 1.2, 13], "600 K": [0.041, 0.14, 1.3, 14], "900 K": [0.5, 0.53, 1.4, 14]}}, "undoped_seebeck_coefficient_microvolt_per_K": {"300 K": 691, "600 K": 339, "900 K": 230}, "undoped_seebeck_coefficient_with_scattering_by_density_of_states_microvolt_per_K": {"300 K": 1002, "600 K": 519, "900 K": 350}, "undoped_seebeck_coefficient_by_axis_microvolt_per_K": {"best conducting": {"300 K": 826, "600 K": 409, "900 K": 281}, "second": {"300 K": 838, "600 K": 434, "900 K": 296}, "third": {"300 K": 224, "600 K": 46, "900 K": 46}}, "undoped_conductivity_over_relaxation_time_1e18_per_ohm_m_s": {"300 K": 4.9e-05, "600 K": 0.055, "900 K": 0.72}, "undoped_conductivity_over_relaxation_time_by_axis_1e18_per_ohm_m_s": {"best conducting": {"300 K": 6.2e-05, "600 K": 0.07, "900 K": 0.89}, "second": {"300 K": 5.1e-05, "600 K": 0.059, "900 K": 0.75}, "third": {"300 K": 3.4e-05, "600 K": 0.036, "900 K": 0.51}}, "undoped_carriers_of_each_sign_per_cm3": {"300 K": 510000000000000.0, "600 K": 5.9e+17, "900 K": 8.5e+18}, "fermi_level_above_the_conduction_band_bottom_eV": {"300 K": [-0.14, -0.08, -0.02, 0.07], "600 K": [-0.33, -0.22, -0.1, 0.04], "900 K": [-0.39, -0.35, -0.2, 0.0]}, "conductivity_mass_in_electron_masses": {"300 K": [1.7, 1.7, 1.7, 1.5], "600 K": [1.5, 1.5, 1.5, 1.5], "900 K": [1.5, 1.5, 1.5, 1.5]}, "seebeck_mass_in_electron_masses": {"300 K": [5.6, 5.6, 5.7, 5.7], "600 K": [5.2, 5.2, 5.2, 5.0], "900 K": [4.4, 4.4, 4.4, 4.2]}, "highest_power_factor_over_relaxation_time_1e10_W_per_m_K2_s": {"300 K": 38, "600 K": 79, "900 K": 99}, "doping_at_that_power_factor_per_cm3": {"300 K": 1e+21, "600 K": 1e+21, "900 K": 1e+21}, "seebeck_coefficient_at_that_power_factor_microvolt_per_K": {"300 K": -144, "600 K": -204, "900 K": -231}, "gap_of_these_bands_eV": 0.6}, "structure": {"cell": {"a": 5.943, "b": 5.95, "c": 5.999, "beta": 112.81}, "sites": [["Rh", "4e", 0.2179, 0.0088, 0.208], ["As", "4e", 0.3407, 0.6222, 0.1376], ["P", "4e", 0.1587, 0.1281, 0.8199]], "relaxed_in": "r²SCAN", "starting_structure": "a calculated one, made by putting other elements into a structure from the Materials Project or the Crystallography Open Database and relaxing it with the learned potential PET-OMat"}, "ground_state": {"method": "r²SCAN", "program": "dft", "energy_above_hull_meV_per_atom": 0, "magnetic_order": "none"}, "notes_on_the_results": {"notes": ["The undoped crystal's own electrons and holes change the coefficient by 10 μV/K or more up to 10¹⁹ per cm³ at 600 K and up to 10²⁰ at 900 K, and the second set's often at heavier doping and lower temperature too. Those values, of which some even have their sign reversed, hang on the gap, and on giving electrons and holes the same relaxation time. r²SCAN usually makes a gap too narrow. HSE06 gives these bands a gap of 0.87 eV.", "The bands have a gap of 0.60 eV, against a gap of 0.61 eV without spin–orbit coupling.", "Within 0.3 eV of their bottom, the conduction bands have minima at a point near k = (0.06, 0, 0.08) (2 valleys), at the zone-boundary point k = (0.5, 0.5, −0.5) (one valley, 0.03 eV higher), at a point near k = (0.21, 0.5, 0.24) (2 valleys, 0.10 eV higher) and at the zone-boundary point k = (0.5, 0.5, −0.5) (one valley, 0.12 eV higher). Here k is in the reciprocal axes of the conventional cell. Valleys with a barrier of under 15 meV between them count as one.", "The highest power factor is sought among the dopings of 10¹⁷ to 10²¹ per cm³ that give the coefficient the carriers' own sign, and leave the Fermi level within 0.5 eV of the gap. At 300, 600 and 900 K it is still rising at one of those limits.", "The remaining notes are on the crystal's structure and ground state.", "At its size, the gap in r²SCAN is typically 20 to 40% too narrow, by our tests, and can be under half the real one."]}, "run_times": {"this_property": ["r²SCAN+SOC single point with band energies, 6 runs (12 atoms, 96 k-points): from 23 s (bands at 65 k-points) to 47 s (bands at 149 k-points) on 16 vCPUs (AMD EPYC), summing to 3.6 min.", "BoltzTraP2, band interpolation and Boltzmann transport (12 atoms, 8 bands, 685 irreducible k-points): 25 s on 4 vCPUs (Intel Xeon).", "BoltzTraP2, band interpolation and search for valleys (12 atoms, 8 bands, 685 irreducible k-points): 21 s on 4 vCPUs (Intel Xeon).", "Together these used 61 vCPU-minutes."]}}